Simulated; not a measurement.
{"formula": "SrNi6Zn6", "space_group": "Immm", "property": "plasma frequency and Fermi velocity", "method": {"name": "r²SCAN", "program": "The DFT code and BoltzTraP2 26.3.1", "known_error": "In our tests on 28 metals, its plasma frequencies missed the measured ones by 13% in the median and were mostly too high, most of all in the magnets Fe and FeSn, at 1.7 and 2.6 times the measured."}, "notes": ["BoltzTraP2 interpolated the bands from 1408 irreducible k-points. The sums over the Fermi surface are at 300 K, without spin–orbit coupling. The plasma frequency is Drude's, unscreened. All electrons are taken to have one mean free path λ, which isn't calculated. Correlations that make electrons heavier are left out."], "values": {"plasma_frequency_eV": 3.63, "rms_fermi_velocity_1e5_m_per_s": 3.68, "resistivity_times_mean_free_path_1e-16_ohm_m2": 14.9, "lowest_plasma_frequency_eV": 2.77, "highest_plasma_frequency_eV": 4.67, "resistivity_times_mean_free_path_along_best_axis_1e-16_ohm_m2": 10.1, "resistivity_times_mean_free_path_along_worst_axis_1e-16_ohm_m2": 22.0}, "structure": {"cell": {"a": 4.933, "b": 8.316, "c": 8.599}, "sites": [["Sr", "2a", 0, 0, 0], ["Ni", "4h", 0, 0.2593, 0.5], ["Ni", "8k", 0.25, 0.25, 0.25], ["Zn", "4g", 0, 0.3447, 0], ["Zn", "4i", 0, 0, 0.3523], ["Zn", "4j", 0.5, 0, 0.2107]], "relaxed_in": "r²SCAN", "starting_structure": "a calculated one from the Alexandria database"}, "ground_state": {"method": "r²SCAN", "program": "dft", "energy_above_hull_meV_per_atom": 66, "magnetic_order": "none"}, "notes_on_the_results": {"notes": ["The plasma frequency is 4.67 eV along b, 3.18 along c and 2.77 along a, with a root mean square of 3.63. On their own k-mesh, these sums have 0.51 states per eV and atom at the Fermi level.", "The resistivity times λ is 10.1 × 10⁻¹⁶ Ω m² along b, 17.6 along c and 22.0 along a, with a harmonic mean of 14.9."]}, "run_times": {"this_property": ["r²SCAN single point with band energies, 8 runs (13 atoms, 256 k-points): from 16 s (bands at 89 k-points) to 53 s (bands at 704 k-points) on 16 vCPUs, summing to 4.5 min.", "BoltzTraP2, band interpolation and Boltzmann transport, 4 runs (13 atoms, 7 bands): from 4 s (89 irreducible k-points) to 18 s (1,408 irreducible k-points) on 4 vCPUs (AMD EPYC), summing to 33 s.", "Together these used 74 vCPU-minutes."]}}